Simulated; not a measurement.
{"formula": "La2CoTiO6", "space_group": "P2_1/c", "property": "orbital make-up of the electronic states", "method": {"name": "r²SCAN+U (U = 2.3 eV on Co and 1.4 eV on Ti), with Löwdin's projections of the states", "program": "our DFT code", "known_error": "In our tests on eleven compounds of Cr to Ni, VASP's U, which acts on other orbitals than our DFT code's, gave the d states 1 to 9 points more of the valence edge, in one made the lowest empty state another band's, and moved the d states' centre up by up to 0.4 eV and the anion's p down by up to 0.6 in the five where those were compared, while another choice of orbitals often changes a share by 10 to 60% of itself."}, "notes": ["Our DFT code projects the states on free atoms' orbitals, made orthogonal by Löwdin's method, and our own script averages over energy, so counts and shares are approximate.", "A shell's centre is the mean energy of the middle 80% of its filled states, over all its element's atoms, and its marks are the means around their 10% and 90% points. Its count includes its share of the bonds, so a formally empty shell has one too.", "What a shell has below the lowest energy that is counted, as in the 2s bands of N, O and F, is left out, so its count can be short.", "Energies are from the valence-band top, and states are counted down to −12 eV. A shell may have gaps between its marks, so its centre is a mean and needn't be a level. Weight in a distant band can pull a mark far out, and the centre too.", "The U lowers the filled states of the shell that it acts on and raises the empty ones, so these figures depend on its size.", "The shares of the highest filled and the lowest empty state are means over any states that are degenerate with them. Those within 0.3 eV can differ, since a flatter band nearby can outweigh that state.", "The rest of the states lies in shells that aren't named, such as most elements' outer s, or in no orbital, as between the atoms. Most metals' empty p shells aren't projected on, so their neighbours' counts and shares take in part of that weight.", "The d shell of La is wide enough to take in part of the neighbours' states, so its weight in the filled states can be too high.", "The f shell of La is empty in the free atom, so its count is mixed in from other states, and its weight in the filled states depends much on the projection.", "r²SCAN puts the empty f levels of La too low, so their share of the lowest empty states can be too high.", "The remaining notes are on the crystal's structure and ground state.", "In our tests on oxides, the gap in r²SCAN with a U missed measured ones by 0.5 eV on average, and was about as often too wide as too narrow.", "r²SCAN+U can choose the wrong magnetic order, or give one to a crystal that really has none."], "caution": "The crystal's structure or ground state is in some doubt; see the notes after the results.", "structure": {"cell": {"a": 5.561, "b": 5.64, "c": 9.644, "beta": 125.1}, "sites": [["La", "4e", 0.2578, 0.0412, 0.7494], ["Co", "2a", 0, 0, 0], ["Ti", "2d", 0.5, 0, 0.5], ["O", "4e", 0.1771, 0.0213, 0.2587], ["O", "4e", 0.2614, 0.7025, 0.0418], ["O", "4e", 0.3445, 0.2192, 0.0452]], "relaxed_in": "r²SCAN+U (U = 2.3 eV on Co and 1.4 eV on Ti)", "starting_structure": "a calculated one from the Open Quantum Materials Database"}, "values": {"filled_shells": {"La 5d": {"electrons_per_atom": 1.1, "centre_eV": -3.28, "lower_mark_eV": -4.7, "upper_mark_eV": -1.6}, "La 4f": {"electrons_per_atom": 0.2, "centre_eV": -2.27, "lower_mark_eV": -4.1, "upper_mark_eV": -1.0}, "Co 3d": {"electrons_per_atom": 7.2, "centre_eV": -2.53, "lower_mark_eV": -5.1, "upper_mark_eV": -0.2}, "Ti 3d": {"electrons_per_atom": 1.9, "centre_eV": -3.61, "lower_mark_eV": -4.9, "upper_mark_eV": -1.7}, "O 2p": {"electrons_per_atom": 4.9, "centre_eV": -2.71, "lower_mark_eV": -4.6, "upper_mark_eV": -1.0}}, "shares_within_0.3_eV_of_the_valence_band_top_percent": {"Co 3d": 62, "O 2p": 33, "La 5d": 1, "Ti 3d": 1, "La 4f": 1, "the rest": 1}, "shares_within_0.3_eV_of_the_conduction_band_bottom_percent": {"Ti 3d": 61, "Co 3d": 15, "O 2p": 10, "La 4f": 6, "La 5d": 6, "the rest": 2}, "shares_of_the_highest_filled_state_percent": {"Co 3d": 62, "O 2p": 35, "La 5d": 1, "La 4f": 1, "Ti 3d": 1, "the rest": 1}, "shares_of_the_lowest_empty_state_percent": {"Ti 3d": 51, "Co 3d": 26, "La 5d": 9, "O 2p": 8, "La 4f": 4, "the rest": 2}}, "ground_state": {"method": "r²SCAN+U", "program": "our DFT code", "energy_above_hull_meV_per_atom": 0, "magnetic_order": "antiferromagnetic"}, "notes_on_the_results": {"notes": ["The remaining notes are on the crystal's structure and ground state.", "Learned potentials relaxed some other structures of this formula and put them higher, and DFT didn't calculate them, so one may still be lower.", "The electrons with a U may settle in several states, and this is the lowest that a search found in this cell."]}, "run_times": {"this_property": ["Our DFT code, r²SCAN+U single point with density of states (40 atoms, 45 k-points, 360-point k-mesh for the density of states, spin-polarised): 4.5 min on 16 vCPUs (AMD EPYC)."]}}